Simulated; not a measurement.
{"formula": "BiCrGeO5", "space_group": "P-1", "property": "altermagnetism and spin splitting", "method": {"name": "r²SCAN+U (U = 1 eV on Cr)", "program": "dft", "known_error": "Its classing of a given order agreed with a second analysis for all 137 antiferromagnets in our tests, so it is as sure as the calculated order and structure."}, "notes": ["In the calculated order, spins are opposed in all of the Cr1–Cr2 pairs at 3.57 Å. An element's sites are numbered as they come in the structure. The real crystal's pattern can be another.", "The values leave out spin–orbit coupling.", "The remaining notes are on the crystal's structure and ground state.", "In our tests on oxides, the gap in r²SCAN with a U missed measured ones by 0.5 eV on average, and was about as often too wide as too narrow.", "With spin–orbit coupling a gap in r²SCAN+U is usually too narrow, so it needn't be nearer the real one than the gap without.", "r²SCAN+U can choose the wrong magnetic order, or give one to a crystal that really has none."], "caution": "The crystal's structure or ground state is in some doubt; see the notes after the results.", "values": {"is_altermagnet": false, "largest_spin_moment_within_a_sphere_μB": 2.38, "best_other_order_less_best_altermagnet_meV_per_magnetic_atom": -1.1}, "structure": {"cell": {"a": 5.44, "b": 5.747, "c": 7.147, "alpha": 108.28, "beta": 99.91, "gamma": 106.9}, "sites": [["Bi", "2i", 0.3249, 0.6924, 0.2238], ["Cr", "1a", 0, 0, 0], ["Cr", "1b", 0, 0, 0.5], ["Ge", "2i", 0.3132, 0.6661, 0.7212], ["O", "2i", 0.0445, 0.8888, 0.2288], ["O", "2i", 0.0555, 0.6666, 0.8439], ["O", "2i", 0.2803, 0.3498, 0.5671], ["O", "2i", 0.2982, 0.8575, 0.5674], ["O", "2i", 0.3928, 0.2127, 0.0775]], "relaxed_in": "r²SCAN+U (U = 1 eV on Cr)", "starting_structure": "a calculated one from the Alexandria database"}, "ground_state": {"method": "r²SCAN+U", "program": "dft", "energy_above_hull_meV_per_atom": 33, "magnetic_order": "antiferromagnetic"}, "notes_on_the_results": {"notes": ["It isn't an altermagnet, since a translation takes one spin's atoms to the other's, which makes the two spins' bands the same at every k-point. Of the orders that were searched, the best altermagnet lies 1.1 meV per Cr higher. That compares the best order of each sort on the structure and k-points of the search's rougher runs, and so leaves out what each gains by relaxing.", "The remaining notes are on the crystal's structure and ground state.", "The crystal's relaxation began in space group C2/c with 16 atoms in the primitive cell, and didn't keep that symmetry.", "The ground state's band edges weren't searched for again with spin–orbit coupling, so its gap with that may be too wide."]}}